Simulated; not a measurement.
{"formula": "Pb(N3)Br", "space_group": "Pnma", "property": "band gap", "method": {"name": "HSE06, without phonons or spin–orbit coupling, but for the values that name the coupling", "program": "dft", "known_error": "In our tests on ten halides of Tl or Pb, HSE06 without spin–orbit coupling missed the measured gap by 0.3 eV on average, either way."}, "notes": ["HSE06's band edges were sought on its k-mesh, at points where the ground state's bands lie at or near their edges, and where its own levels pointed to a narrower gap. So a place that symmetry doesn't fix is usually taken from those bands, and is only rough.", "The change that spin–orbit coupling makes to the gap is from HSE06 made self-consistent with it.", "In our tests on five halides of Tl or Pb, HSE06's gap with the coupling was 0.4 to 1.0 eV narrower than the measured one.", "Coordinates of k are in the reciprocal axes of the conventional cell.", "The remaining notes are on the crystal's structure and ground state.", "r²SCAN makes azides too stable beside N₂. So an azide can seem stable though the real one would release energy by giving off N₂."], "values": {"band_gap_eV": 3.51, "gap_type": "indirect", "valence_top_at": "zone-boundary point k = (0, 0.5, 0)", "conduction_bottom_at": "near k = (0, 0.13, 0)", "least_direct_gap_eV": 3.83, "least_direct_gap_at": "near k = (0, 0.44, 0)", "band_gap_with_spin_orbit_eV": 2.97, "least_direct_gap_with_spin_orbit_eV": 3.3}, "structure": {"cell": {"a": 7.947, "b": 4.262, "c": 11.264}, "sites": [["Pb", "4c", 0.2279, 0.25, 0.0686], ["N", "4c", 0.0019, 0.25, 0.8954], ["N", "4c", 0.0698, 0.25, 0.8009], ["N", "4c", 0.138, 0.25, 0.7104], ["Br", "4c", 0.1485, 0.25, 0.4018]], "relaxed_in": "r²SCAN", "starting_structure": "a calculated one from the Open Quantum Materials Database"}, "ground_state": {"method": "r²SCAN", "program": "dft", "energy_above_hull_meV_per_atom": 303, "band_gap_eV": 2.99, "band_gap_with_spin_orbit_eV": 2.46, "magnetic_order": "none"}, "run_times": {"this_property": ["HSE06 single point with band energies, 2 runs (20 atoms): 20 s (30 k-points, bands at 8 k-points) and 21 s (18 k-points, bands at 4 k-points) on 16 vCPUs (AMD EPYC).", "HSE06+SOC single point with band energies (20 atoms, 18 k-points, bands at 4 k-points): 77 s on 32 vCPUs (AMD EPYC).", "Together these used 52 vCPU-minutes."]}}